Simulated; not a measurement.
{"formula": "CsH3P2O6", "space_group": "P-1", "property": "refractive index and optical absorption", "method": {"name": "r²SCAN by independent particles, moved to HSE06's gap, without excitons, local fields, phonons or spin–orbit coupling", "program": "dft", "known_error": "In our tests on 54 crystals with direct gaps over 1.2 eV, it missed the refractive index measured below the gap by 3% on average, while Abbe numbers were about a quarter too high, and absorption near the edge was often only half the measured."}, "notes": ["The onsets share the error of HSE06's gap. In our tests on 19 crystals other than halides to which it gave over 6 eV, HSE06 missed the measured gap, mostly an edge of absorption, by 0.65 eV on average, and was usually too narrow.", "The remaining notes are on the crystal's structure and ground state.", "The gap in r²SCAN is typically 20 to 30% too narrow, by our tests."], "structure": {"cell": {"a": 7.468, "b": 7.588, "c": 7.822, "alpha": 88.66, "beta": 64.75, "gamma": 61.62}, "sites": [["Cs", "2i", 0.0403, 0.3026, 0.2704], ["H", "2i", 0.0901, 0.7945, 0.2584], ["H", "2i", 0.3841, 0.2107, 0.8257], ["H", "2i", 0.4585, 0.7097, 0.6775], ["P", "2i", 0.3482, 0.0323, 0.6356], ["P", "2i", 0.4552, 0.5712, 0.1435], ["O", "2i", 0.1384, 0.2105, 0.6382], ["O", "2i", 0.2398, 0.7944, 0.1977], ["O", "2i", 0.3446, 0.41, 0.876], ["O", "2i", 0.3353, 0.8346, 0.6458], ["O", "2i", 0.3828, 0.4503, 0.2873], ["O", "2i", 0.4002, 0.0672, 0.8009]], "relaxed_in": "r²SCAN", "starting_structure": "a calculated one from the Materials Project"}, "values": {"refractive_index_at_long_wavelengths": 1.57, "electronic_permittivity": 2.46, "refractive_index_at_589_nm": 1.58, "refractive_index_at_589_nm_by_polarisation": {"at 25° from c": 1.56, "at 56° from b": 1.59, "at 32° from a": 1.59}, "birefringence_at_long_wavelengths": 0.031, "birefringence_at_589_nm": 0.031, "abbe_number": 63, "onset_of_direct_absorption_at_1_per_μm_eV": 7.37, "onset_above_band_gap_eV": 0.1, "onset_of_direct_absorption_at_10_per_μm_eV": 7.55, "direct_absorption_at_589_nm_per_μm": 0, "efficiency_of_an_ideal_solar_cell_0.5_μm_thick_by_direct_absorption_percent": 0.0}, "ground_state": {"method": "r²SCAN", "program": "dft", "energy_above_hull_meV_per_atom": 38, "magnetic_order": "none"}, "notes_on_the_results": {"notes": ["Every transition is moved up by 0.90 eV, which makes the least direct gap 7.34 eV, as in HSE06. The band gap in HSE06 is 7.28 eV, and without phonons nothing is absorbed between the two.", "The transition across r²SCAN's least direct gap, at Γ, is forbidden or nearly so: its Kane energy 2|p|²/m is under 0.01 eV. The first transition at that point whose mean Kane energy is 1 eV or more lies 1.09 eV higher.", "Some polarisation reaches 1 per μm at 7.35 eV, and at 7.48 eV all of them do, a spread of 0.13 eV. The first polarisation lies at 29° from c and the last at 18° from b, 80° apart.", "Up to 14 eV, the mean ε₂, smoothed, has a peak of 3.0 at 9.1 eV."]}, "run_times": {"this_property": ["HSE06 single point with band energies (24 atoms, 3×3×3 k-mesh, bands at 7 k-points): 36 s on 16 vCPUs (AMD EPYC).", "r²SCAN single point with independent-particle optics, 2 runs (24 atoms, 48 k-points): 11 s (1 k-point for the optics, 50 empty bands) and 2.9 min (79 empty bands) on 16 vCPUs (AMD EPYC).", "Together these used 58 vCPU-minutes."]}}